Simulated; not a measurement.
{"formula": "MnRh2Zn", "space_group": "P4/mmm", "property": "electric field gradients and quadrupole couplings", "method": {"name": "r²SCAN", "program": "dft", "known_error": "In our tests on 74 crystals, none a known magnet or with a U, 83 quadrupole couplings lay typically 10% from the measured ones, but small ones can be far off, and in four salts with nearly degenerate d orbitals Fe's Mössbauer splittings were mostly 1.6 to 3 times too large."}, "notes": ["The gradients are for atoms at rest. Vzz is the tensor's principal value of largest size. A coupling is the size of eQVzz/h, for the isotope's tabulated quadrupole moment Q (Stone, IAEA, INDC(NDS)-0833, 2021).", "The remaining notes are on the crystal's structure and ground state.", "r²SCAN can give a metal moments that are too large, or that the real one lacks, and can choose the wrong order."], "caution": "Some of these results are doubtful; see the notes after them.", "values": {"sites": {"Mn": {"Vzz_1e21_V_per_m2": 0.14, "asymmetry": 0.19, "Vzz_axis": "at right angles to c", "isotope": "55Mn", "quadrupole_coupling_size_MHz": 1.14, "highest_NQR_line_MHz": 0.338}, "Rh": {"Vzz_1e21_V_per_m2": -3.77, "asymmetry": 0.93}, "Zn": {"Vzz_1e21_V_per_m2": 0.52, "asymmetry": 0.27, "isotope": "67Zn", "quadrupole_coupling_size_MHz": 1.54, "highest_NQR_line_MHz": 0.454}}}, "structure": {"cell": {"a": 4.229, "c": 3.03}, "sites": [["Mn", "1a", 0, 0, 0], ["Rh", "2e", 0, 0.5, 0.5], ["Zn", "1c", 0.5, 0.5, 0]], "relaxed_in": "r²SCAN", "starting_structure": "a calculated one from the Open Quantum Materials Database"}, "ground_state": {"method": "r²SCAN", "program": "dft", "energy_above_hull_meV_per_atom": 15, "magnetic_order": "antiferromagnetic"}, "notes_on_the_results": {"notes": ["By Löwdin's projections, Mn's d orbitals hold 5.50 electrons, and dxy + dx²−y² − (dxz + dyz)/2 − dz² is 0.00, with z along the axis of Vzz. These counts move charge from anions to cations, so they compare only between sites with like neighbours, and to about 0.03 electron. A positive imbalance makes Vzz more positive, but uneven p orbitals, which aren't counted, often outweigh it.", "At Rh and Zn, a coarser mesh of k-points may change the gradient by up to a quarter, or by 0.04 × 10²¹ V/m² where it is small.", "The gradients are those of the magnetic state, whose order, uneven filling of the orbitals or slight distortion can give a site a gradient or an asymmetry that the structure's symmetry forbids. Where it makes a site's atoms differ, the largest is given. Vzz runs from −3.77 to +2.16 at Rh. An NQR line leaves out the hyperfine field of that order, which would split it.", "Where the asymmetry is near 1, Vzz's sign and axis say little.", "The remaining notes are on the crystal's structure and ground state.", "The crystal lies 15 meV per atom above another structure of this formula, one from the Materials Project in space group Fm-3m."]}, "run_times": {"this_property": ["r²SCAN single point with electric field gradients, 2 runs (16 atoms, spin-polarised): 32 s (384 k-points) and 54 s (864 k-points) on 16 vCPUs (AMD EPYC).", "r²SCAN single point (16 atoms, 1,024 k-points, spin-polarised): 82 s on 16 vCPUs (AMD EPYC).", "Together these used 45 vCPU-minutes."]}}